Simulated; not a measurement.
{"formula": "GdBi4O8", "space_group": "Cm", "property": "Mössbauer parameters", "of": {"nucleus": "155Gd"}, "method": {"name": "r²SCAN", "program": "dft", "known_error": "In our tests its isomer shifts missed 17 measured ones by 0.02 mm/s on average, of a range of 0.7."}, "notes": ["The parameters are for atoms at rest. Velocities are for the γ ray of 86.5 keV. The coupling is eQVzz, for the ground level's tabulated quadrupole moment Q of +1270 mb (Stone, IAEA, INDC(NDS)-0833, 2021).", "The isomer shift is against a source in SmPd₃, from the density at the nucleus by a straight line that is fitted to the measured shifts of 17 sites. Thirteen of those sites are in closely related silicides, and none is in an oxide. In our tests on three metals, Vzz was 0.4 to 1.6 times the measured one.", "Spin–orbit coupling is left out, which can move the gradients at and beside Gd and Bi. In our tests it moved some heavy elements' by next to nothing, and Bi's in Bi₂Se₃ by over half.", "The gradients are those of the magnetic state, whose order, uneven filling of the orbitals or slight distortion can give a site a gradient or an asymmetry that the structure's symmetry forbids.", "The remaining notes are on the crystal's structure and ground state.", "The ground state's two gaps alone don't show whether spin–orbit coupling has inverted the bands.", "Without a U, r²SCAN can turn an insulating oxide or halide with moments into a metal.", "r²SCAN can choose the wrong magnetic order in a metal."], "caution": "The crystal's structure or ground state is in some doubt; see the notes after the results.", "values": {"sites": {"Gd": {"isomer_shift_mm_per_s": 0.51, "quadrupole_coupling_mm_per_s": 3.43, "Vzz_1e21_V_per_m2": 7.8, "asymmetry": 0.13, "Vzz_axis": "at 60° to its shortest bond (to O)"}}}, "structure": {"cell": {"a": 13.499, "b": 3.713, "c": 9.882, "beta": 120.76}, "sites": [["Gd", "2a", 0, 0, 0], ["Bi", "2a", 0.1596, 0, 0.745], ["Bi", "2a", 0.3866, 0, 0.6293], ["Bi", "2a", 0.5451, 0, 0.359], ["Bi", "2a", 0.7721, 0, 0.1842], ["O", "2a", 0.1568, 0, 0.5128], ["O", "2a", 0.1887, 0, 0.0297], ["O", "2a", 0.3491, 0, 0.3372], ["O", "2a", 0.3925, 0, 0.8593], ["O", "2a", 0.5654, 0, 0.6393], ["O", "2a", 0.6041, 0, 0.1789], ["O", "2a", 0.9311, 0, 0.1724], ["O", "2a", 0.9808, 0, 0.7396]], "relaxed_in": "r²SCAN", "starting_structure": "a calculated one from the Materials Project"}, "ground_state": {"method": "r²SCAN", "program": "dft", "energy_above_hull_meV_per_atom": 111, "magnetic_order": "antiferromagnetic", "kind_of_order_is_decided_in_this_method": false}, "notes_on_the_results": {"notes": ["No hyperfine field is given, since in our tests at Eu and Gd its contact part was 3 to 8 times the whole measured field.", "The remaining notes are on the crystal's structure and ground state.", "The magnetic order is undecided, since the lowest states are too close to rank with confidence."]}, "run_times": {"this_property": ["r²SCAN single point with electric field gradients, 2 runs (26 atoms, spin-polarised): 1.9 min (120 k-points) and 3.2 min (270 k-points) on 16 vCPUs (AMD EPYC)."]}}